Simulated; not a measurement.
{"fragment": "H2", "formula": "H2", "covered_by": "CH3*, 8 in the cell, or 8.5 a nm²", "face": "NiAl(110)", "about": "Part of a network of reactions for the thermal atomic layer deposition of NiAl on itself. The slab was cut from the crystal at rev-vdW-DF2's lattice (a = 2.881 Å), and is 6.2 Å thick, with its lowest 50% of atoms held and Al and Ni outermost. In rev-vdW-DF2 it had the lowest surface energy of 8 endings of 5 low-index faces that aren't polar, each in its smallest cell, at chemical potentials midway between those of the film's equilibria with its two neighbouring solids. In rev-vdW-DF2's tests of this slab with Cl, CO and an adatom, a finer k-mesh than the energies' moved an energy of adsorption by up to 0.02 eV (1.2%), a wider cell (where the site was the same) by 0.01 eV (1.1%), and more held layers by 0.04 eV (2.9%), where the percentages are of those energies' mean size.", "method": "Plane-wave PAW DFT in our DFT code. rev-vdW-DF2 made the structures and vibrations, from starts that learned potentials proposed, and r²SCAN+rVV10, optB88-vdW and RPBE are single points on those structures. optB88-vdW is close kin to rev-vdW-DF2, so their agreement shows little. RPBE has no dispersion, so it binds large fragments too weakly, to the slab and to each other. A star marks what is adsorbed. Energies are electronic, with no zero-point energy unless they say so. PET-MAD ran with D3 dispersion. The slab is Al32Ni32, with its lowest 32 atoms held, in a cell of 0.94 nm² by 25 Å, with a dipole correction. Its k-mesh is 2×2 shifted for structures and 3×3 for energies, which are extrapolated from a Gaussian smearing of 0.2 eV. Each energy had a search for lower electronic states. rev-vdW-DF2's also tested for a magnet, and the other methods have spin only where it found one. In a bond or a structure the slab's atoms are marked (s) and the layer's (l), and z is from the slab's highest atom under the layer alone. Atoms count as bonded within 1.22 times the sum of their covalent radii plus 0.1 Å, and hollows of different stacking aren't told apart. Wavenumbers are with the slab held still, so by the reduced mass the stretch of a bond to one of its atoms is too low, by up to about half where that atom is much the lighter. The layer is held still too, so the stretch of a heavy atom's bond to one of its light atoms can be several times too low. The layer's copies are spectators, and whatever the equation names is added to them. Every structure has that same count, which stay whole on the slab but are arranged anew, and its energy is taken against the layer alone, as its own search arranged it, which needn't be the lowest way. What is added can squeeze the spectators into the rest of a small cell, which can cost more than on a wide face at this coverage. Only a metal atom that is added, bare or in a complex, may bond to spectators, and not if one of its ligands is their like. Any other bond to one counts as another species, and so as another step. Whether such a layer would form, or last at a process's temperature, isn't tested here.", "the_layer_alone_in_rev-vdW-DF2": {"copies_by_their_bonds": {"C to 1 Al and 2 Ni": 4, "C to 1 Al": 4}}, "known_errors": ["Against 9 binding energies of H, O and small molecules on Ru, Rh and Ir, derived from measurements, the mean absolute error was 0.33 eV (29% of the mean size) in rev-vdW-DF2, 0.49 (43%) in r²SCAN+rVV10, 0.33 (29%) in optB88-vdW and 0.29 (25%) in RPBE. In rev-vdW-DF2, all of them were too strong. RPBE's error is mostly that of NH₃ and two alkanes, which it binds too weakly or not at all. In rev-vdW-DF2, 7 differences between them of over 0.2 eV (0.61 on average) were 25% off, and 100% had the right sign. So rev-vdW-DF2 missed our pass mark (0.2 eV and 25%, with differences under 50% off and 85% right in sign). Trends between faces are barely tested. No measured case had a halogen, a precursor or a large ligand, or was on Mo or a compound.", "That check is of clean faces. Among spectators only two values were checked, water's binding among O on Ru and CO's barrier to burning among O on Rh (with 0.44 of a layer, against the measured 0.5), and the mean absolute error was 0.18 eV (20% of the mean size) in rev-vdW-DF2, 0.33 (37%) in r²SCAN+rVV10, 0.18 (21%) in optB88-vdW and 0.27 (30%) in RPBE. These are too few for a pass.", "A lower arrangement may exist. A fragment that is no step's reactant has seldom had such a start.", "Of 161 random states and tops on covered faces, a search twice as long from another seed found one lower by over 0.1 eV for 29 (18%), by 1.12 eV at most, and only a higher one for 25. It found one for 1 of the 2 that had none.", "In 14 random cases with no spin in the narrower cells, VASP's r²SCAN+rVV10 gave the saddles' heights over their two ends within 0.008 eV of this program's on average (1.0% of their mean size), and 0.04 eV at worst."], "search": "The learned potential PET-MAD relaxed 56 starts, and then 32 changes to the lowest. The starts brought the free molecule down onto the layer or into a hole in it, or took its poses from the clean face, so a lower form may lie behind a barrier. Another learned potential relaxed the lowest again. DFT relaxed 5 of the proposed structures.", "reaction": "H2(g) → H2*", "its_energy_eV": {"covered": {"rev-vdW-DF2": -0.06, "r²SCAN+rVV10": -0.05, "optB88-vdW": -0.07, "RPBE": 0.01, "range": "0.08 eV, of values near zero (0.02 eV without RPBE)", "signs": "too near zero to tell"}, "clean": {"rev-vdW-DF2": -0.04, "r²SCAN+rVV10": -0.04, "optB88-vdW": -0.05, "RPBE": 0.01}}, "rise_from_the_clean_face_eV": {"rev-vdW-DF2": -0.02, "r²SCAN+rVV10": -0.01, "optB88-vdW": -0.02, "RPBE": 0.0, "range": "0.02 eV, of values near zero (0.01 eV without RPBE)", "signs": "too near zero to tell"}, "in_rev-vdW-DF2": {"bonded": "it lies clear of the slab", "bonded_on_the_clean_face": "no bond to the slab", "bonds_to_the_slab_Å": "none, and the nearest contact is 4.89 Å", "own_bonds_Å": {"H1–H2": 0.75}, "bader_charge_e": -0.0, "bader_charges_e": {"H1": -0.0, "H2": -0.0}, "work_function_eV": {"the_layer_alone": 4.11, "with_it": 4.1}, "wavenumbers_cm-1": "60 80 108 148 200 4276", "to_the_nearest_spectators_Å": ["H2–H(l) 2.60", "H1–H(l) 2.67", "H1–H(l) 2.89"], "structure_Å": "H1 0.00 0.00 4.52; H2 0.41 0.63 4.52; H(l) 1.15 2.03 2.46; H(l) -1.16 -1.24 2.46; H(l) -0.83 0.97 1.93"}, "run_times": ["a search for a fragment's layers with the learned potential PET-MAD (128 atoms): 3,520 s on 16 vCPUs (AMD EPYC).", "anneals by molecular dynamics, and relaxations with a learned potential, and not DFT (96 atoms): 112 s on one shared H100.", "relaxations with a learned potential, and not DFT, 2 runs (96 to 98 atoms): 2 to 3 s each on one shared H100.", "rev-vdW-DF2 relaxation of a slab in our DFT code, 10 runs (96 to 98 atoms): 29 to 149 s each on 16 vCPUs (AMD EPYC).", "rev-vdW-DF2 single point on a slab in our DFT code, with a search for lower electronic states, 4 runs (96 to 98 atoms): 17 to 271 s each on 16 vCPUs (AMD EPYC).", "a search for a fragment's poses with the learned potential PET-MAD (66 atoms): 73 s on 16 vCPUs (AMD EPYC).", "a search for a fragment's poses among spectators with the learned potential PET-MAD (98 atoms): 237 s on 16 vCPUs (AMD EPYC).", "r²SCAN+rVV10 single point on a slab in our DFT code, with a search for lower electronic states, 2 runs (96 to 98 atoms): 90 to 92 s each on 16 vCPUs (AMD EPYC).", "optB88-vdW single point on a slab in our DFT code, with a search for lower electronic states, 2 runs (96 to 98 atoms): 28 to 53 s each on 16 vCPUs (AMD EPYC).", "RPBE single point on a slab in our DFT code, with a search for lower electronic states, 2 runs (96 to 98 atoms): 21 to 51 s each on 16 vCPUs (AMD EPYC).", "rev-vdW-DF2 force constants of an adsorbate by finite differences in our DFT code (98 atoms): 159 s on 16 vCPUs (AMD EPYC)."]}